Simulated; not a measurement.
{"material": "amorphous In₈₂Zn₁₂W₆ oxide", "nominal_atomic_percent": {"In": 32.41, "O": 60.47, "W": 2.37, "Zn": 4.74}, "how_its_cells_were_made": "The learned potential PET-MAD-S 1.6 cooled 6 melts of about 99 atoms (starting temperature 2900 to 3300 K) at 64 to 210 K/ps, with its pressure corrected to DFT's, to 45% of their starting temperature, and then to 300 K in a few ps. VASP, in r²SCAN+rVV10 without spin, then relaxed each glass's atoms and volume at 0 K. Springs kept the hot anions from pairing. So fast a quench leaves more disorder than a real glass has, and the composition may really crystallise or unmix.", "cells": 6, "density": {"method": "The volume that VASP's r²SCAN+rVV10 gave after the learned potential's quench.", "known_error": "It was 4% from the measured density (root mean square) in 45 oxide glasses and dense films.", "g_per_cm3": 6.84}, "thermal_conductivity": {"method": "Calculated by the harmonic theory of Allen and Feldman, in r²SCAN+rVV10 without spin, by our plane-wave PAW DFT code. That relaxed each cell's atoms again at its volume, to 0.003 eV/Å, and found its force constants by perturbation theory, at 500 eV and Γ. They were interpolated to 4×4×4 wavevectors, with the long-ranged forces of the Born charges. A mode's diffusivity sums its couplings to the others by the heat flux, and we gave that sum's delta function a Gaussian's standard deviation of 0.97 to 1 meV, which is four spacings of the lower half of the modes. The modes have Bose–Einstein statistics, and the structure is frozen at every temperature. Anharmonicity, the long free paths of sound waves, any electrons' heat and a film's interfaces are left out.", "known_error": "It usually reads low, and it failed its check on films. For about 55 bulk oxide glasses at room temperature, it gave a median 0.8 of the measured value, and 0.65 to 1.1 for eight in ten. About a quarter of those were measured as diffusivities, which we multiplied by our own heat capacities. For 19 oxide and nitride films the median was 0.8 too, but that range was 0.5 to 1.6, and it predicted the changes between one laboratory's films no better than assuming none. In–Zn and In–Ga–Zn oxides read 0.45 to 0.75, and no oxide of Hf or Zr could be checked. Other temperatures are nearly unchecked, and the cold values can be much lower still, as Si₃N₄'s was at 100 K.", "numerical_tests": "In tests on three to fourteen oxide cells each, other k-points, a higher cutoff or HSE06 moved the value at 300 K by under 2%. Twice the atoms moved Al₂O₃'s by 2%, and SiO₂'s by −1 ± 8%. VASP's force constants, with our own sum, agreed within 3% in two cells.", "cautions": ["Some of these results are doubtful; see the notes after them."], "at_300_k_w_per_m_k": 0.752, "its_standard_error_over_the_cells": 0.02, "by_cell_at_300_k_w_per_m_k": {"1": 0.74, "2": 0.755, "3": 0.809, "4": 0.753, "5": 0.68, "6": 0.776}, "thermal_diffusivity_at_300_k_mm2_per_s": 0.303, "by_temperature_w_per_m_k": {"100 K": 0.432, "150 K": 0.562, "200 K": 0.65, "250 K": 0.711, "300 K": 0.752, "400 K": 0.802, "500 K": 0.829, "600 K": 0.844}, "notes_on_the_results": {"cautions": ["In cells 3, 4 and 6, the Bragg reflections are near or over our limit for a glass, so there may be some crystalline order."]}}, "minimum_thermal_conductivity": {"method": "Cahill and Pohl's formula, for comparison, with the speeds of sound from Voigt's averages of VASP's r²SCAN+rVV10 elastic constants. For those a learned potential proposed how the ions follow a strain.", "known_error": "For about 75 oxides and nitrides, the value at 300 K was a median 1.0 times the measured one, and 0.7 to 1.6 for eight in ten. Such cells' Young's moduli average about a fifth under the measured ones, so the speeds are probably a tenth low.", "longitudinal_and_transverse_speeds_km_per_s": [4.81, 2.35], "at_300_k_w_per_m_k": 0.86, "at_high_temperature_w_per_m_k": 0.95}, "thermodynamics": {"method": "Our harmonic sums over the same r²SCAN+rVV10 modes of our DFT code, at constant volume.", "known_error": "They weren't checked against measurements. They leave out anharmonicity, expansion, the glass transition and the configurational entropy.", "heat_capacity_j_per_g_k": {"100 K": 0.169, "150 K": 0.241, "200 K": 0.296, "250 K": 0.335, "300 K": 0.363, "400 K": 0.398, "500 K": 0.418, "600 K": 0.429}, "vibrational_entropy_at_300_k_j_per_k_and_mole_of_atoms": 22.7, "zero_point_energy_mev_per_atom": 60.7}, "vibrations": {"method": "Our sums over the same harmonic r²SCAN+rVV10 modes and Allen–Feldman diffusivities of our DFT code, with the cells pooled. A participation ratio is 1 where all atoms share a mode's energy equally.", "known_error": "They weren't checked against measurements. In four cells of various glasses, VASP's wavenumbers agreed within about 5 cm⁻¹ (root mean square). So small a cell describes the lowest band poorly, and overstates a localised mode's participation ratio.", "columns": ["per cent of the modes", "their mean diffusivity in mm²/s", "per cent of the conductivity at 300 K", "their mean participation ratio at Γ", "per cent of the infrared intensity at Γ, by the Born charges of every cell"], "by_wavenumber_per_cm": {"0 to 50": [2.5, 0.688, 7.2, 0.19, 0.3], "50 to 100": [10.3, 0.436, 18.4, 0.28, 1.6], "100 to 150": [12.5, 0.388, 19.7, 0.32, 2.8], "150 to 200": [10.0, 0.348, 13.7, 0.36, 4.1], "200 to 250": [8.3, 0.24, 7.6, 0.36, 5.7], "250 to 300": [6.8, 0.193, 4.7, 0.32, 10.2], "300 to 350": [6.9, 0.228, 5.4, 0.27, 12.2], "350 to 400": [6.4, 0.252, 5.2, 0.26, 12.5], "400 to 450": [6.6, 0.246, 4.9, 0.26, 13.3], "450 to 500": [6.6, 0.242, 4.4, 0.25, 10.5], "500 to 550": [6.2, 0.235, 3.7, 0.23, 8.1], "550 to 600": [5.8, 0.206, 2.8, 0.2, 5.7], "600 to 650": [5.1, 0.148, 1.6, 0.15, 3.4], "650 to 700": [3.2, 0.103, 0.6, 0.09, 3.8], "700 to 750": [1.2, 0.097, 0.2, 0.05, 2.0], "750 to 800": [0.6, 0.05, 0.0, 0.04, 1.6], "800 to 850": [0.4, 0.036, 0.0, 0.04, 0.8], "850 to 900": [0.4, 0.015, 0.0, 0.03, 0.9], "900 to 950": [0.2, 0.009, 0.0, 0.02, 0.3], "950 to 1000": [0.1, 0.009, 0.0, 0.02, 0.2]}}, "dielectric_response": {"method": "Perturbation theory in r²SCAN+rVV10 by our DFT code, on a shifted 2×2×2 mesh, with the ions' part from the harmonic modes at Γ. One soft mode can dominate that part in a cell, so these are medians over every cell.", "known_error": "These weren't themselves checked against measurements. In 356 oxide cells both constants were a median 2% above those of a method in VASP, whose static constant erred by about 25% against measured oxides. That one was 1.6 to 1.8 times too high for five of nine films with much La or Zr, and only 0.4 to 0.6 of the four highest measured constants, those of Nb₂O₅, SrTa₂O₆, LaLuO₃ and a bismuth borate.", "electronic_dielectric_constant": 4.5, "static_dielectric_constant": 17.4, "mean_born_charges_e": {"In": 3.29, "O": -2.16, "W": 5.82, "Zn": 2.13}}, "notes_on_the_results": {"remarks": ["1 of the 6 melts showed Bragg peaks at first, and ended amorphous only when cooled again, faster."]}, "run_times": ["r²SCAN+rVV10 relaxation, perturbation theory with a field and Allen–Feldman sums in our DFT code, 6 runs (98 to 100 atoms): 575 to 719 s each on 16 vCPUs (AMD EPYC)."]}